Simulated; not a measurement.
{"material": "amorphous Al₀.₉Be₀.₁O₁.₂₄N₀.₁₄ on GaN", "family": "amorphous insulators on GaN and silicon carbide", "design": {"channel": "GaN", "host": "Al", "guest": "Be", "share": 0.1, "nitrogen": 0.1}, "what": "band alignment of amorphous Al₀.₉Be₀.₁O₁.₂₄N₀.₁₄ on GaN(0001)", "method": "The line-up is the mean of 10 stacks in r²SCAN, and the insulator's edges are the median of 6 vibrating cells in dielectric-dependent PBE0. All were quenched with the learned potential PET-MAD. The channel's edges are HSE06's, with spin–orbit coupling. The code is our DFT code, but for the channel's lattice and spin–orbit shift and the permittivity, which are VASP's. The interfaces are abrupt, with no interlayer. A stack has a gap if r²SCAN gives it over 0.3 eV at its one k-point. The others are averaged in, and the barriers are unsound if they are the majority. The optical permittivity is from r²SCAN in VASP.", "check_against_measurements": {"summary": "Barriers for holes were compared with 18 photoemission values from three groups, mostly of simple oxides on GaN. A change of insulator within one group's values was 0.63 eV off, against 1.03 eV for predicting no change, but among the metal oxides alone it was hardly better than predicting no change. Barriers for electrons failed the same check (1.6 eV off, no better than no change), and oxynitrides, the interface's own dipole and the other properties are unchecked.", "properties": {"barrier for holes": {"bar": "missed, with an error in a change of 0.63 eV, where 0.5 was allowed and predicting no change gives 1.03", "least_change_taken_as_resolved": "0.65 eV"}}, "failed": {"barrier for electrons": "an error in a change of 1.63 eV, against a bar of 0.50 and 1.60 for predicting no change"}}, "known_limit": "Against 12 measured cases on GaN and SiC, ten of this method's conduction edges were within about 0.8 eV, as often high as low. MgO's was about 3 eV too low, and that of an oxide of Al and Ti 1.5 eV too high. So a change in the barrier for electrons between insulators was no better than predicting none.", "caveats": ["By our own rule, a cell is partly crystallised if its cations' strongest Bragg peak is over half a perfect crystal's. Glassy ones have 0.15 to 0.4 of it, and some lie between.", "The hybrid's gaps of these glasses can miss those of real films by about 2 eV either way. Silica's is 9.9 eV against a measured 8.9 (Afanas'ev and Stesmans, 2000), and MgO's barriers on GaN are 2.3 eV for holes and 0.1 for electrons, against a measured 1.2 and 2.8 (Supardan and colleagues, 2019)."], "against_photoemission": "This very pair wasn't compared. In the check's Al₂O₃ on GaN, the insulator's conduction edge over the channel's valence edge is 0.13 eV above the median of 3 series of measurements (whose values span 0.8 eV), and the barrier for holes is within 0.1 eV of the median of 2 series of measurements (whose values span 0.8 eV). Nitrogen moves the valence edge, and this design may miss by another amount.", "percent_of_stacks_with_a_gap": 100.0, "channel_gap_ev": 3.154, "values": {"electron_barrier_ev": 2.206, "hole_barrier_ev": 1.165, "insulator_gap_ev": 6.525}, "standard_errors_of_sampling": {"electron_barrier_ev": 0.136, "hole_barrier_ev": 0.136, "insulator_gap_ev": 0.108}, "partly_crystallised_but_counted_with_the_rest": {"stacks": "0 of 10", "cells_of_the_glass": "0 of 6"}, "definitions": "The barrier for holes is the channel's valence edge less the insulator's, and that for electrons is the insulator's conduction edge less the channel's. By our own rule, the glass's valence edge passes over one filled level for every 20 anions, which in oxides usually puts it 0.2 to 0.7 eV under the highest, and with nitrogen can put it further. Its conduction edge passes over up to as many empty levels that are spread over fewer than ten atoms.", "run_times": ["r²SCAN and HSE06 on the channel's crystal in our DFT code (4 atoms): 11 s on 16 vCPUs (Intel Xeon).", "melt, quench and vibrations of the glass with PET-MAD, 6 runs (124 atoms): 2,206 to 2,318 s each on 4 vCPUs (AMD EPYC).", "r²SCAN relaxation of the glass in our DFT code, 6 runs (124 atoms): 86 to 354 s each on 16 vCPUs (AMD EPYC, Intel Xeon).", "levels of the glass in our DFT code, once with HSE06 and twice with dielectric-dependent PBE0, 6 runs (124 atoms): 117 to 276 s each on 16 vCPUs (AMD EPYC, Intel Xeon).", "melt and quench of the insulator on the channel with PET-MAD, 10 runs (312 atoms): 999 to 1,919 s each on 16 vCPUs (AMD EPYC, Intel Xeon).", "r²SCAN relaxation of the stack in our DFT code, 10 runs (402 atoms): 303 to 909 s each on 16 vCPUs (AMD EPYC, Intel Xeon)."]}